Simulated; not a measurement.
{"formula": "Zn3Ga2Al3", "space_group": "Cmcm", "property": "plasma frequency and Fermi velocity", "method": {"name": "r²SCAN", "program": "The DFT code and BoltzTraP2 26.3.1", "known_error": "In our tests on 28 metals, its plasma frequencies missed the measured ones by 13% in the median and were mostly too high, most of all in the magnets Fe and FeSn, at 1.7 and 2.6 times the measured."}, "notes": ["BoltzTraP2 interpolated the bands from 6720 irreducible k-points. The sums over the Fermi surface are at 300 K, without spin–orbit coupling. The plasma frequency is Drude's, unscreened. All electrons are taken to have one mean free path λ, which isn't calculated. Correlations that make electrons heavier are left out."], "values": {"plasma_frequency_eV": 7.91, "rms_fermi_velocity_1e5_m_per_s": 11.2, "resistivity_times_mean_free_path_1e-16_ohm_m2": 9.3, "lowest_plasma_frequency_eV": 6.76, "highest_plasma_frequency_eV": 8.91, "resistivity_times_mean_free_path_along_best_axis_1e-16_ohm_m2": 7.56, "resistivity_times_mean_free_path_along_worst_axis_1e-16_ohm_m2": 12.3}, "structure": {"cell": {"a": 3.866, "b": 11.755, "c": 11.794}, "sites": [["Zn", "4c", 0, 0.0841, 0.25], ["Zn", "8f", 0, 0.0741, 0.5949], ["Ga", "8f", 0, 0.2637, 0.0877], ["Al", "4c", 0, 0.7592, 0.25], ["Al", "8f", 0, 0.4169, 0.5846]], "relaxed_in": "r²SCAN", "starting_structure": "a calculated one from the Alexandria database"}, "ground_state": {"method": "r²SCAN", "program": "dft", "energy_above_hull_meV_per_atom": 100, "magnetic_order": "none"}, "notes_on_the_results": {"notes": ["The plasma frequency is 8.91 eV along a, 7.92 along c and 6.76 along b, with a root mean square of 7.91. On their own k-mesh, these sums have 0.32 states per eV and atom at the Fermi level.", "The resistivity times λ is 7.56 × 10⁻¹⁶ Ω m² along a, 9.15 along c and 12.3 along b, with a harmonic mean of 9.30."]}, "run_times": {"this_property": ["r²SCAN single point with band energies, 16 runs (16 atoms, 180 k-points): from 10 s (bands at 66 k-points) to 68 s (bands at 147 k-points) on 16 vCPUs, summing to 11 min.", "BoltzTraP2, band interpolation and Boltzmann transport, 5 runs (16 atoms, 11 bands): from 16 s (66 irreducible k-points) to 47 s (2,316 irreducible k-points) on 4 vCPUs (Intel Xeon), summing to 2.2 min.", "BoltzTraP2, band interpolation and Boltzmann transport (16 atoms, 11 bands, 6,720 irreducible k-points): 2.5 min on 32 vCPUs (AMD EPYC).", "Together these used 4.3 vCPU-hours."]}}